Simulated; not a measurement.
{"material": "perovskite KTaO₃, as a (001) film at −1% biaxial strain", "wanted": "its permittivity, soft modes and gap, as a capacitor's dielectric", "series": ["perovskite KTaO₃, as a (001) film under biaxial strain: the strain changes", "perovskite ATaO₃, as a (001) film at −1% biaxial strain: A changes", "perovskite KMO₃, as a (001) film at −1% biaxial strain: M changes"], "method": "Plane-wave PAW DFT in VASP 6.6.1 (a patched build, r10), at 0 K and without spin, in a neutral periodic cell, K₄Ta₄O₁₂. It has a cutoff of 600 eV, mostly the GW potentials, a correction for Pulay stress, and 16 k-points, moved a quarter of a step off Γ. The learned potential PET-MAD searched for distortions from 34 shaken starts, in 2 orientations, and PBEsol relaxed its lowest 2 minima and went on from the lowest. Each functional relaxed the atoms and the lattice itself, and went on downhill wherever a vibration at Γ was unstable, alone or with a strain, whose stiffness was taken from the learned potential. So only distortions with this cell's period were tried. The film is a bulk cell with no surfaces, which can stretch and shear out of its plane. Its strain is counted from the stress-free cell's lattice in the same functional, made cubic at its own volume, and is positive in tension. Force constants are by central differences: along all 57 directions in PBEsol, and along the soft and polar ones (12 in r²SCAN+rVV10 and 15 in the LDA) in the others, with PBEsol's between the rest. Optical permittivities and Born charges are by perturbation theory, which VASP doesn't have for meta-GGAs. So each permittivity that is labelled r²SCAN+rVV10 has that functional's structure and forces, but PBEsol's optical part and Born charges on that structure. For fields of 1 MV/cm, the atoms are relaxed at fixed strain under the field's forces on their zero-field Born charges, with the symmetry that the field leaves. Gaps are on a finer mesh through Γ. A hybrid's is for the r²SCAN+rVV10 structure, as PBEsol's gap there plus the hybrid's change from it on a coarse mesh. The dielectric-dependent hybrid is PBE0 with its share of exact exchange set to 1 over PBEsol's mean optical permittivity there.", "definitions": "Permittivities are relative and at fixed strain, for one domain with classical ions at 0 K, and have no part from moving walls, hopping defects or carriers. a, b and c are the conventional axes of the ideal perovskite structure, as this cell deforms them. Where it shears them, values along a, b and c are along the three perpendicular directions that lie nearest to them. A mean is a third of the trace. A numerical range is for every force constant being 0.1 eV/Å² stiffer or softer, and a permittivity is given as over a value where a direction that carries a dipole is too flat to resolve. The permittivity between two fields is the change in electric displacement over the change in field, each applied to the relaxed cell. An axis's soft mode is the lowest transverse vibration that gives at least a tenth of the ions' permittivity along it, or else the one that gives most. Where several give about a tenth, a slight change in the forces can change which that is. Even with no strain, a film's plane can split equal vibrations, and so their share. A negative frequency is an imaginary one. A polar distortion is one that allows a polarisation which the ions on their ideal sites wouldn't, and may be only a dopant's off-centring. Shifts are from the nearest ideal sites, less the anions' mean shift. Their polarisation has no part from the electrons, and includes that of the atoms that move around a dopant or vacancy, which isn't ferroelectricity. Space groups hold within 0.012 Å, and coordinations are Hoppe's effective ones. A cell's framework is the bonds of the cations on Ta's sites, up to 1.3 times each one's mean length. The cell counts as its phase while it keeps most of the ideal framework's bonds, gains few others, and keeps roughly its shape, so it may be tilted, distorted, or rebuilt around a dopant.", "known_errors": ["Against measurements, where the first method is judged by marks that were set beforehand. In these checks alone, a cell with any polar distortion counts as having a 1/ε of 0, since none of the measured crystals is ferroelectric.", "1/ε of titanates and KTaO₃ at room temperature, in r²SCAN+rVV10, PBEsol and the LDA: 5 values are off by a mean 46%, 61% and 32%, or with signs −43%, −61% and −12% (mark 20%). That misses. Scored again afterwards, with each polar cell's own permittivity: 5 values are off by a mean 36%, 42% and 32%, or with signs −33%, −41% and −12%.", "1/ε of rutile, titanates and BaZrO₃ under 50 K, in r²SCAN+rVV10, PBEsol and the LDA: 6 values are off by a mean 32%, 49% and 31%, or with signs −27%, −49% and −2.7% (mark 20%). That misses.", "1/ε between undoped oxides or their axes, in r²SCAN+rVV10, PBEsol and the LDA: 20 changes are off by 23%, 24% and 26% of their mean size (mark 50%); the sign is right in 20, 20 and 20 of 20 (mark 80%). That passes. Scored again afterwards, with each polar cell's own permittivity: 20 changes are off by 24%, 26% and 26% of their mean size; the sign is right in 20, 19 and 20 of 20.", "Whether a crystal, alloy or strained film is ferroelectric when cold, in r²SCAN+rVV10, PBEsol and the LDA: it's right in 17, 15 and 17 of 19 (mark 80%). That passes.", "Anatase's soft mode under strain, with no measurement on strained rutile, in r²SCAN+rVV10, PBEsol and the LDA: 3 changes are off by 113%, 121% and 62% of their mean size (mark 50%); the sign is right in 3, 3 and 3 of 3 (mark 100%). That misses.", "SrTiO₃'s permittivity between ±1 MV/cm at room temperature, from a fit that is probably extrapolated, and which of two directions in rutile a field lowers more, in r²SCAN+rVV10, PBEsol and the LDA: 1 value is off by 39%, 54% and 17%, or with signs 39%, 54% and 17% (mark 30%); the sign is right in 1, 1 and 1 of 1 (mark 100%). That misses.", "Undoped oxides' soft modes at room temperature, in r²SCAN+rVV10, PBEsol and the LDA: 11 values are off by a mean 17%, 27% and 15%, or with signs −14%, −27% and −9% (mark 15%). That misses.", "Lattice constants from rutile to RuO₂, IrO₂ and SnO₂, in r²SCAN+rVV10, PBEsol and the LDA: 6 changes are off by 10%, 17% and 16% of their mean size (mark 20%); the sign is right in 6, 6 and 6 of 6 (mark 100%). That passes.", "Undoped oxides' lattice constants at room temperature, in r²SCAN+rVV10, PBEsol and the LDA: 12 values are off by a mean 0.2%, 0.3% and 1.2%, or with signs −0.2%, −0.3% and −1.2% (mark 0.5%). That passes.", "Undoped oxides' optical permittivity, which for the first method is PBEsol's on its structure, in r²SCAN+rVV10, PBEsol and the LDA: 7 values are off by a mean 15%, 16% and 15%, or with signs 15%, 16% and 15% (mark 10%). That misses.", "Undoped oxides' gaps, mostly optical ones, in HSE06, the dielectric-dependent hybrid, r²SCAN+rVV10, PBEsol and the LDA: 18 values are off by a mean 8%, 6%, 29%, 42% and 40%, or with signs −2.6%, 3.0%, −29%, −42% and −40% (mark 10%); 11 changes are off by 38%, 20%, 38%, 48% and 43% of their mean size (mark 50%); the sign is right in 10, 11, 10, 9 and 10 of 11 (mark 80%). That passes.", "A ferroelectric cell's permittivity is that of one frozen domain. So a dopant or strain that makes it more polar can lower it here, and yet raise it at room temperature, by bringing the Curie point nearer. No such permittivity has a check against measurements.", "A finer k-mesh moved a soft mode's force constant by up to 0.1 eV/Å² in rutile, anatase and SrTiO₃, which is about 3% of a permittivity of 100, and 30% of one of 1,000. Equivalent axes can differ by as much. Four cases were repeated whole on finer meshes, which moved their gaps by under 1%.", "In the first 63 repeats in Quantum ESPRESSO, with other potentials, PBEsol's 1/ε differed by a median 3%. Soft crystals differed more: KTaO₃'s permittivity was about 330 here and 2,500 there, and BaO's 109 and 75.", "The learned potential slightly favours polar forms. Of the first 135 cells that were searched again from another seed, two ended lower, by 1 and 4 meV per formula unit. "], "doubts": ["Some of these results are doubtful; see the notes after them."], "static_permittivity_along_a_b_c": {"r²SCAN+rVV10": [76.6, 76.6], "PBEsol": [83.5, 83.5], "LDA": [77.9, 77.9]}, "optical_permittivity_along_a_b_c": {"PBEsol on the r²SCAN+rVV10 structure": [5.4, 5.4, 5.33], "PBEsol": [5.4, 5.4, 5.25], "LDA": [5.43, 5.43, 5.43]}, "normal to the film": {"static_permittivity's_numerical_range": {"r²SCAN+rVV10": [138, 153], "PBEsol": [90.4], "LDA": [389, 560]}}, "its_share_of_the_ions'_permittivity": {"r²SCAN+rVV10": [0.79, 0.79, 0.93], "PBEsol": [0.8, 0.8, 0.85], "LDA": [0.81, 0.81, 0.98]}, "the_cell's_lowest_and_highest_optical_vibration_per_cm": {"PBEsol": [70, 947]}, "gap_eV": {"r²SCAN+rVV10": 2.69, "PBEsol": 2.19, "LDA": 2.15, "HSE06": 3.65, "dielectric-dependent hybrid": 3.86}, "dielectric-dependent_hybrid's_share_of_exact_exchange": 0.186, "space_group": {"r²SCAN+rVV10": "P4mm, with a polar distortion", "PBEsol": "P4mm, with a polar distortion", "LDA": "P4mm, with a polar distortion"}, "a_b_c_A": {"r²SCAN+rVV10": [3.942, 3.942, 4.003], "PBEsol": [3.947, 3.947, 4.013], "LDA": [3.918, 3.918, 3.973]}, "angles_deg": {"r²SCAN+rVV10": [90.0, 90.0, 90.0], "PBEsol": [90.0, 90.0, 90.0], "LDA": [90.0, 90.0, 90.0]}, "volume_per_formula_unit_A3": {"r²SCAN+rVV10": 62.21, "PBEsol": 62.51, "LDA": 60.98}, "mean_polar_shift_of_Ta_along_a_b_c_A": {"r²SCAN+rVV10": [0.0, 0.0, -0.052], "PBEsol": [0.0, 0.0, -0.068], "LDA": [0.0, 0.0, -0.029]}, "mean_angle_at_the_anions_that_join_octahedra_deg": {"r²SCAN+rVV10": 177.9, "PBEsol": 177.3, "LDA": 178.8}, "as_a_film": {"normal_along_a_b_c": [0.0, 0.0, 1.0], "mean_stress_in_the_plane_GPa": {"r²SCAN+rVV10": -5.4, "PBEsol": -4.9, "LDA": -5.7}, "energy_over_the_stress-free_cell_meV_per_formula_unit": {"r²SCAN+rVV10": 21.5, "PBEsol": 19.8, "LDA": 21.8}}, "what_explains_them_in_r²SCAN+rVV10": {"by_element": {"K": {"mean_bond_A": 2.801, "shortest_bond_A": 2.787, "coordination": 12.0, "largest_shift_A": 0.03, "mean_PBEsol_born_charge_along_a_b_c_e": [1.16, 1.16, 1.15]}, "Ta": {"mean_bond_A": 1.979, "shortest_bond_A": 1.952, "coordination": 6.0, "largest_shift_A": 0.05, "mean_PBEsol_born_charge_along_a_b_c_e": [8.73, 8.73, 8.38]}, "O": {"largest_shift_A": 0.0, "mean_PBEsol_born_charge_along_a_b_c_e": [-3.29, -3.29, -3.18]}}, "framework's_bonds": {"ideal": 24, "lost": 0, "new": 0}, "valence_edge": {"over_the_mean_potential_at_the_oxygen_cores_eV": 122.25, "elements'_shares": {"O": 1.0}}, "conduction_edge": {"over_the_mean_potential_at_the_oxygen_cores_eV": 124.94, "elements'_shares": {"Ta": 0.94}}}, "changes": {"from": "perovskite KTaO₃, as a (001) film at 0% biaxial strain", "1000 over the static permittivity normal to the film": {"r²SCAN+rVV10": 2.3, "PBEsol": 8.3, "LDA": -4.1, "methods_agree_on_the_sign": "no"}, "1000 over the mean static permittivity": {"r²SCAN+rVV10": 5.6, "PBEsol": 8.8, "LDA": -1.3, "methods_agree_on_the_sign": "no"}, "the gap, in eV": {"r²SCAN+rVV10": 0.07, "PBEsol": 0.07, "LDA": 0.05, "HSE06": 0.07, "dielectric-dependent hybrid": 0.1, "methods_agree_on_the_sign": "yes"}}, "r²SCAN+rVV10_structure": {"cell_A": [[3.942, 3.942, 0.0], [3.942, -3.942, 0.0], [0.0, 0.0, -8.006]], "fractional_positions": {"K": "0.0000 0.0000 0.5017; 0.0000 0.0000 0.0017; 0.5000 0.5000 0.5017; 0.5000 0.5000 0.0017", "Ta": "0.0000 0.5000 0.7545; 0.0000 0.5000 0.2545; 0.5000 0.0000 0.7545; 0.5000 0.0000 0.2545", "O": "0.0000 0.5000 0.4982; 0.0000 0.5000 0.9982; 0.2500 0.2500 0.7478; 0.5000 0.0000 0.4982; 0.2500 0.2500 0.2478; 0.5000 0.0000 0.9982; 0.2500 0.7500 0.7478; 0.2500 0.7500 0.2478; 0.7500 0.2500 0.7478; 0.7500 0.7500 0.7478; 0.7500 0.2500 0.2478; 0.7500 0.7500 0.2478"}}, "notes_on_the_results": {"doubts": ["The functionals differ more than twofold on the static permittivity normal to the film.", "The functionals differ more than twofold on the polarisation of its ions' shifts, so their static permittivities are for different states.", "In r²SCAN+rVV10, PBEsol and the LDA a field of 1 MV/cm seems to switch the cell to another polarisation or form, which may even lie slightly lower, so the permittivity between the fields includes that jump, and may not be reversible.", "In r²SCAN+rVV10, PBEsol and the LDA the cell is polar, so its permittivity may be a frozen ferroelectric's, and far from that at room temperature."]}, "run_times": ["a search with the learned potential PET-MAD, 2 runs (20 atoms): 92 to 94 s each on 16 vCPUs (AMD EPYC, Intel Xeon).", "PBEsol relaxation in VASP, 5 runs (20 atoms): 155 to 559 s each on 16 vCPUs (AMD EPYC).", "PBEsol forces on displaced atoms in VASP, 2 runs (20 atoms): 520 to 611 s each on 16 vCPUs (AMD EPYC).", "r²SCAN+rVV10 relaxation in VASP, 2 runs (20 atoms): 527 to 913 s each on 16 vCPUs (AMD EPYC, Intel Xeon).", "PBEsol permittivity and Born charges by perturbation theory in VASP, 3 runs (20 atoms): 444 to 557 s each on 16 vCPUs (AMD EPYC, Intel Xeon).", "r²SCAN+rVV10 forces on displaced atoms in VASP, 4 runs (20 atoms): 399 to 691 s each on 16 vCPUs (AMD EPYC, Intel Xeon).", "r²SCAN+rVV10 relaxation under constant forces in VASP, 3 runs (20 atoms): 493 to 1,293 s each on 16 vCPUs (AMD EPYC).", "r²SCAN+rVV10 levels on a fine mesh in VASP (20 atoms): 341 s on 16 vCPUs (AMD EPYC).", "PBEsol relaxation under constant forces in VASP, 2 runs (20 atoms): 418 to 429 s each on 16 vCPUs (AMD EPYC).", "PBEsol levels on a fine mesh in VASP, 3 runs (20 atoms): 141 to 222 s each on 16 vCPUs (AMD EPYC, Intel Xeon).", "LDA relaxation in VASP, 2 runs (20 atoms): 279 to 351 s each on 16 vCPUs (AMD EPYC).", "LDA forces on displaced atoms in VASP, 4 runs (20 atoms): 144 to 363 s each on 16 vCPUs (AMD EPYC, Intel Xeon).", "LDA permittivity and Born charges by perturbation theory in VASP (20 atoms): 670 s on 16 vCPUs (AMD EPYC).", "LDA relaxation under constant forces in VASP, 2 runs (20 atoms): 211 to 284 s each on 16 vCPUs (AMD EPYC, Intel Xeon).", "LDA levels on a fine mesh in VASP (20 atoms): 193 s on 16 vCPUs (AMD EPYC).", "HSE06 single point in VASP, 2 runs (20 atoms): 420 to 842 s each on 32 vCPUs (AMD EPYC).", "dielectric-dependent hybrid single point in VASP (20 atoms): 316 s on 32 vCPUs (AMD EPYC)."]}